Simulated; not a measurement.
{"formula": "Li2Ca3PuO6", "space_group": "C2/m", "property": "effective masses", "method": {"name": "r²SCAN without spin–orbit coupling or phonons, as the bare bands' conductivity masses, averaged over each edge's carriers at 300 K", "program": "The DFT code and BoltzTraP2 26.3.1"}, "notes": ["A carrier's mass is the harmonic mean over directions.", "The distance to the next band is the least at one k-point, among the states within 0.1 eV of the edge.", "The moments are held in their order, which a real crystal may have lost at 300 K. Another order, even of nearly the same energy, can halve or double a heavy mass.", "Values are capped at 50 mₑ. A heavier mass is only rough, and the interpolation's noise can make it far too light.", "In reality an actinide's 5f bands are much changed by spin–orbit coupling and by correlation, which are left out, so the figures for any edge that is made of them are only a rough guide.", "The remaining notes are on the crystal's structure and ground state.", "A partly filled 5f shell has several states in r²SCAN, and a calculation can end in one that is up to 0.1 eV per atom above the lowest, with another gap and another ranking of the magnetic orders.", "r²SCAN puts the filled 5f levels of plutonium too high and the empty ones too low, so the real gap may be much wider than r²SCAN's, as it was by 1.5 to 2 eV in our tests of three dioxides.", "r²SCAN can choose the wrong magnetic order, or give one to a crystal that really has none."], "caution": "Some of these results are doubtful; see the notes after them.", "structure": {"cell": {"a": 5.714, "b": 9.93, "c": 5.735, "beta": 108.74}, "sites": [["Li", "4g", 0, 0.1639, 0], ["Ca", "2c", 0, 0, 0.5], ["Ca", "4h", 0, 0.3251, 0.5], ["Pu", "2b", 0, 0.5, 0], ["O", "4i", 0.2668, 0, 0.2467], ["O", "8j", 0.2434, 0.3415, 0.2459]], "relaxed_in": "r²SCAN", "starting_structure": "a calculated one from the Alexandria database"}, "values": {"electron_mass_mₑ": 22, "electron_masses_by_direction_mₑ": {"at 10° from the normal to the ab plane": 14, "along b": 17, "at 10° from a": "over 50"}, "electron_density_of_states_mass_mₑ": 16, "effective_density_of_conduction_states_at_300_K_per_cm3": 1.5e+21, "distance_to_the_next_conduction_band_of_its_spin_eV": 0.48, "hole_mass_mₑ": 22, "hole_masses_by_direction_mₑ": {"at 7° from the normal to the ab plane": 15, "along b": 19, "at 7° from a": "over 50"}, "hole_density_of_states_mass_mₑ": 11, "effective_density_of_valence_states_at_300_K_per_cm3": 9.2e+20, "distance_to_the_next_valence_band_of_its_spin_eV": 0.12}, "ground_state": {"method": "r²SCAN", "program": "dft", "energy_above_hull_meV_per_atom": 65, "magnetic_order": "antiferromagnetic"}, "notes_on_the_results": {"notes": ["Electrons: 14.0 mₑ at 10° from the normal to the ab plane, 16.8 along b and 250 at 10° from a, with a harmonic mean of 22.2. Their density-of-states mass, with all bands and valleys, is 15.6 mₑ. At the edge's own wavevector, the next band of its spin lies 0.55 eV higher. Among the states within 0.1 eV of the edge, that vertical distance falls to about 0.48 eV.", "Holes: 14.9 mₑ at 7° from the normal to the ab plane, 18.8 along b and 65 at 7° from a, with a harmonic mean of 22.1. Their density-of-states mass, with all bands and valleys, is 11.1 mₑ. At the edge's own wavevector, the next band of its spin lies 0.19 eV lower. Among the states within 0.1 eV of the edge, that vertical distance falls to about 0.12 eV.", "HSE06 puts a band edge in another valley, so the masses may differ from these.", "The gap of these bands, 1.29 eV, is well under HSE06's, 3.64, so their edges may be other states than the real ones, or have other shapes.", "The magnetic cell is twice as large as the crystal's primitive cell. That folds the bands, so the next band can be the same one, brought from another wavevector.", "The remaining notes are on the crystal's structure and ground state.", "The ground state's moments on plutonium are the spins alone, without the orbital moments that spin–orbit coupling brings. The real moments on plutonium, and their order, may be quite different, or they may vanish."], "on_the_method": {"known_error": "We have no test on magnets or on bands as narrow as its electrons' and holes', whose masses depend strongly on the functional, and whose real carriers often hop as small polarons."}}, "run_times": {"this_property": ["r²SCAN single point with band energies, 4 runs (24 atoms, 147 k-points, spin-polarised): from 96 s (bands at 62 k-points) to 4.3 min (bands at 320 k-points) on 16 vCPUs, summing to 9.9 min.", "BoltzTraP2, band interpolation and Boltzmann transport (24 atoms, 8 bands, 77 irreducible k-points): 6 s on 4 vCPUs (AMD EPYC).", "Together these used 2.6 vCPU-hours."]}}